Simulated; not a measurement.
{"material": "P6₃/m Si₃N₄(10-10) on Pnma SrRuO₃(100)", "what": "A dielectric film's permittivity, and the inverse capacitance of its ideal interface, calculated in r²SCAN+rVV10", "check_against_measurements": "The interface capacitance from this method failed its check against measurements, so it is only an ideal, abrupt interface's and shouldn't be taken for a real device's. On six measured capacitors it did worse than guessing, being about 60 m²/F too low for two of amorphous Al₂O₃, for which sapphire stood in, and from 7 too low to 9 too high for the others. The permittivities were far better than guessing, but also missed the bars that were set beforehand: the static one through a few crystals with soft modes, and the electronic one narrowly.", "cell": {"method": "Both lattices are from r²SCAN+rVV10 in VASP, and the electrode is strained to fit the film. This is the pair's smallest fit, whose faces needn't be those that would grow. The learned potential PET-MAD, with D3's dispersion, relaxed 32 placings and chose the endings and how the two lie. The potential has no spin, so it held the electrode rigid, with stand-ins for any Fe or Co. r²SCAN+rVV10 in our DFT code then relaxed the stack to 0.01 eV/Å, within any symmetry that it nearly had, and with the electrode's last 3 Å held where that potential left it. In DFT the electrode started as a ferromagnet. It wasn't searched for unstable modes, and nothing tests whether the two would react.", "film": {"bulk_lattice_lengths_A": [7.597, 7.597, 2.903], "atoms": 112, "thickness_between_outer_atoms_A": 24.6, "plane_at_the_interface_before_relaxing": "2 N and 2 Si"}, "electrode": {"bulk_lattice_lengths_A": [5.531, 7.848, 5.568], "atoms": 50, "thickness_between_outer_atoms_A": 13.6, "plane_at_the_interface_before_relaxing": "2 O", "strain_in_the_plane": "+4.3% and −3.2%"}, "shortest_distance_across": "1.42 Å, from the electrode's O to the film's N"}, "with_frozen_ions": {"method": "r²SCAN+rVV10, with electrons and then holes drawn in by a charged sheet over the film. The ions are frozen.", "program": "our DFT code", "no_value": "The gate changed the filling of the film's own levels by more than our limit, which is 2% of the added carriers, with both electrons and holes. That says nothing of a real stack's leakage, since this functional's gaps are too narrow and the levels may belong to the film's cut faces."}, "bulk_crystal": {"method": "The dielectric response of the film's bulk crystal in r²SCAN+rVV10, along the film's normal, at 0 K and in a fixed cell", "program": "our DFT code", "known_error": "Against measurements, the electronic value was 5% too high on average (41 crystals). The static one was a median of 5% off (43), but up to 60% too high where a mode is soft, and over three times too high in rutile.", "pressure_at_this_lattice_GPa": 0.1, "static_permittivity": 7.77, "electronic_permittivity": 4.01}, "structure": {"about": "As relaxed above. The first 112 atoms are the film's.", "cell_in_the_plane_A": [[5.805, 0.0], [0.0, 7.597]], "symbols": "Si N N N Si Si N N Si Si N N N Si Si N N N Si Si N N Si Si N N N Si Si N N N Si Si N N Si Si N N N Si Si N N N Si Si N N Si Si N N N Si Si N N N Si Si N N Si Si N N N Si Si N N N Si Si N N Si Si N N N Si Si N N N Si Si N N Si Si N N N Si Si N N N Si Si N N Si Si N N N Si O O Sr O Ru Ru O Sr O O O O Sr O Ru Ru O Sr O O O O Sr O Ru Ru O Sr O O O O Sr O Ru Ru O Sr O O O O Sr O Ru Ru O Sr O O", "positions_A": "0.56 3.36 45.02; 2.05 7.31 45.05; 1.99 2.54 45.11; 0.56 4.95 44.65; 2.03 5.87 44.29; 1.96 1.03 44.13; 0.56 1.31 43.10; 2.00 6.10 42.55; 0.56 6.19 41.63; 0.56 1.57 41.38; 2.00 2.44 40.94; 0.56 4.81 40.59; 0.56 0.01 40.64; 2.00 3.99 40.14; 0.56 7.39 38.93; 2.01 3.78 38.43; 2.02 6.57 38.46; 0.56 1.37 38.22; 2.01 2.19 37.76; 2.01 5.18 37.41; 0.56 5.22 36.47; 2.01 2.38 36.04; 0.56 2.41 35.09; 0.56 5.39 34.74; 2.01 6.22 34.29; 0.56 1.01 34.08; 0.56 3.80 34.07; 2.01 0.21 33.57; 0.56 3.59 32.34; 2.01 7.59 31.86; 2.01 2.77 31.85; 0.56 5.17 31.64; 2.01 6.00 31.18; 2.01 1.38 30.82; 0.56 1.41 29.88; 2.01 6.19 29.47; 0.55 6.22 28.52; 0.56 1.59 28.15; 2.01 2.43 27.71; 0.55 4.82 27.51; 0.55 0.00 27.48; 2.01 4.01 27.01; 0.55 7.39 25.76; 2.01 3.80 25.30; 2.00 6.58 25.27; 0.56 1.37 25.06; 2.00 2.22 24.59; 1.99 5.17 24.26; 0.55 5.20 23.31; 1.98 2.47 22.88; 0.56 2.54 21.84; 0.58 5.31 21.56; 2.00 6.27 21.18; 0.49 1.06 20.84; 0.64 3.83 20.77; 1.97 0.24 20.46; 3.46 3.17 44.53; 4.87 7.31 45.05; 4.93 2.54 45.11; 3.46 4.85 44.51; 4.89 5.87 44.29; 4.96 1.03 44.13; 3.46 1.63 43.22; 4.92 6.10 42.55; 3.46 6.17 41.65; 3.46 1.63 41.39; 4.92 2.44 40.94; 3.46 4.80 40.60; 3.46 0.03 40.71; 4.91 3.99 40.14; 3.46 7.40 38.97; 4.91 3.78 38.43; 4.90 6.57 38.46; 3.46 1.37 38.24; 4.91 2.19 37.76; 4.91 5.18 37.41; 3.46 5.21 36.46; 4.91 2.38 36.04; 3.46 2.41 35.09; 3.46 5.39 34.73; 4.91 6.22 34.29; 3.46 1.01 34.08; 3.46 3.80 34.06; 4.91 0.21 33.57; 3.46 3.58 32.34; 4.91 7.59 31.87; 4.91 2.77 31.85; 3.46 5.17 31.64; 4.91 6.00 31.18; 4.91 1.38 30.82; 3.46 1.41 29.88; 4.91 6.20 29.47; 3.46 6.22 28.51; 3.46 1.59 28.15; 4.91 2.43 27.71; 3.46 4.82 27.51; 3.46 0.00 27.47; 4.91 4.01 27.00; 3.46 7.39 25.75; 4.91 3.79 25.29; 4.91 6.58 25.27; 3.46 1.37 25.03; 4.92 2.21 24.59; 4.91 5.17 24.25; 3.45 5.20 23.32; 4.94 2.43 22.88; 3.46 2.46 21.98; 3.45 5.44 21.62; 4.93 6.21 21.18; 3.40 1.03 21.09; 3.54 3.86 20.93; 4.81 0.20 20.61; 1.02 3.54 6.00; 1.02 0.18 6.00; 5.52 5.66 7.09; 2.96 1.86 7.19; 2.64 7.56 7.21; 2.64 3.76 7.21; 2.32 5.66 7.23; 5.56 1.86 7.34; 4.26 3.98 8.43; 4.26 7.34 8.43; 1.36 3.54 8.75; 1.36 0.18 8.75; 2.68 5.66 9.86; 5.20 1.86 9.95; 5.60 7.57 9.97; 5.60 3.75 9.96; 0.15 5.66 9.98; 2.71 1.86 10.03; 4.01 4.00 11.26; 3.98 7.32 11.20; 1.12 3.49 11.43; 1.10 0.23 11.46; 5.55 5.64 12.63; 3.04 1.87 12.69; 2.65 7.57 12.69; 2.62 3.77 12.68; 2.24 5.68 12.69; 5.52 1.85 12.77; 4.10 4.04 14.02; 4.28 7.33 13.86; 1.20 3.53 14.14; 1.35 0.22 14.21; 2.59 5.64 15.36; 5.13 1.89 15.43; 5.51 7.58 15.44; 5.52 3.79 15.43; 0.12 5.69 15.43; 2.61 1.91 15.51; 4.04 4.06 16.83; 3.94 7.32 16.47; 1.04 3.63 16.88; 0.93 0.23 17.02; 5.52 5.66 18.07; 2.84 1.92 18.07; 2.58 7.62 18.18; 2.59 3.83 18.26; 2.24 5.72 18.23; 5.46 2.09 18.21; 4.00 3.82 19.60; 4.49 7.59 19.02"}, "run_times": ["structure search with the learned potential PET-MAD and D3 (162 atoms): 406 s on 16 vCPUs (Intel Xeon).", "r²SCAN+rVV10 relaxation of the stack in our DFT code (162 atoms): 1,013 s on 32 vCPUs (AMD EPYC).", "r²SCAN+rVV10 gating of the stack with frozen ions in our DFT code, 2 runs (162 atoms): 1,131 to 1,202 s each on 32 vCPUs (AMD EPYC).", "r²SCAN+rVV10 dielectric response of the bulk crystal in our DFT code (14 atoms): 41 s on 16 vCPUs (AMD EPYC)."]}